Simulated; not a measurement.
{"formula": "Sr3Ni2Ga3", "space_group": "C2/m", "property": "Bader charges", "method": {"name": "r²SCAN, with Bader's analysis of the density", "program": "our DFT code", "known_error": "In our tests on over 100 crystals, our DFT code's and VASP's mean charges of an element differed by 0.01 e in the median, and by about 0.3 e at most, in perchlorates, where our DFT code's match a calculation with all the electrons."}, "notes": ["Sites are numbered by element in the order of the structure's list, and are given only where an element's atoms differ by 0.05 e or more.", "A Bader charge is not an oxidation state: in a salt it's usually smaller, and in an alloy it also counts how the atoms share the space.", "Our own script averages the atoms' charges, and gives any maximum of the density on a bond between two like atoms of a non-metal or metalloid to those atoms.", "Electrons between the atoms, as in an electride, count as an atom's unless the density has a maximum there."], "values": {"mean_charges_e": {"Sr": 1.3, "Ni": -0.72, "Ga": -0.82}, "charges_of_unlike_sites_e": {"Ga1": -1.3, "Ga2": -0.58}, "mean_basin_volumes_Å3": {"Sr": 20.9, "Ni": 19.5, "Ga": 31.0}}, "structure": {"cell": {"a": 17.408, "b": 4.094, "c": 5.533, "beta": 99.41}, "sites": [["Sr", "2a", 0, 0, 0], ["Sr", "4i", 0.1549, 0, 0.5649], ["Ni", "4i", 0.2217, 0, 0.0762], ["Ga", "2d", 0, 0.5, 0.5], ["Ga", "4i", 0.3455, 0, 0.9324]], "relaxed_in": "r²SCAN", "starting_structure": "a calculated one from the Alexandria database"}, "ground_state": {"method": "r²SCAN", "program": "our DFT code", "energy_above_hull_meV_per_atom": 47, "magnetic_order": "none"}, "run_times": {"this_property": ["Our DFT code, r²SCAN single point with Bader charges (8 atoms, 540 k-points): 14 s on 16 vCPUs (AMD EPYC)."]}}